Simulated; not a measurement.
{"formula": "Ta2FeRh", "space_group": "P4/mmm", "property": "Bader charges", "method": {"name": "r²SCAN, with Bader's analysis of the density", "program": "our DFT code", "known_error": "In our tests on over 100 crystals, our DFT code's and VASP's mean charges of an element differed by 0.01 e in the median, and by about 0.3 e at most, in perchlorates, where our DFT code's match a calculation with all the electrons."}, "notes": ["A Bader charge is not an oxidation state: in a salt it's usually smaller, and in an alloy it also counts how the atoms share the space.", "Our own script averages the atoms' charges, and gives any maximum of the density on a bond between two like atoms of a non-metal or metalloid to those atoms.", "Electrons between the atoms, as in an electride, count as an atom's unless the density has a maximum there.", "The values leave out spin–orbit coupling.", "The remaining notes are on the crystal's structure and ground state.", "r²SCAN puts the magnetic metals Cr, Fe and Co too low in energy beside many of their compounds, so one that has been made can seem unstable, most of all where that element is among its competing phases.", "r²SCAN can give a metal moments that are too large, or that the real one lacks, and can choose the wrong order."], "values": {"mean_charges_e": {"Ta": 0.94, "Fe": -0.7, "Rh": -1.18}, "mean_basin_volumes_Å3": {"Ta": 14.4, "Fe": 13.5, "Rh": 18.1}}, "structure": {"cell": {"a": 2.993, "c": 6.747}, "sites": [["Ta", "2g", 0, 0, 0.2339], ["Fe", "1c", 0.5, 0.5, 0], ["Rh", "1d", 0.5, 0.5, 0.5]], "relaxed_in": "r²SCAN", "starting_structure": "a calculated one from the Alexandria database"}, "ground_state": {"method": "r²SCAN", "program": "our DFT code", "energy_above_hull_meV_per_atom": 105, "magnetic_order": "ferrimagnetic", "kind_of_order_is_decided_in_this_method": false}, "run_times": {"this_property": ["Our DFT code, r²SCAN single point with Bader charges (8 atoms, 1,734 k-points, spin-polarised): 59 s on 16 vCPUs (Intel Xeon)."]}}